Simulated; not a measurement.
{"formula": "Y6Al2Sb", "space_group": "Immm", "property": "altermagnetism and spin splitting", "method": {"name": "r²SCAN", "program": "dft", "known_error": "Its classing of a given order agreed with a second analysis for all 137 antiferromagnets in our tests, so it is as sure as the calculated order and structure."}, "notes": ["The values leave out spin–orbit coupling."], "caution": "The crystal's structure or ground state is in some doubt; see the notes after the results.", "structure": {"cell": {"a": 9.545, "b": 9.733, "c": 10.943}, "sites": [["Y", "8l", 0, 0.2015, 0.1764], ["Y", "8m", 0.3038, 0, 0.2407], ["Y", "8n", 0.3123, 0.281, 0], ["Al", "4e", 0.1438, 0, 0], ["Al", "4i", 0, 0, 0.3811], ["Sb", "2b", 0, 0.5, 0.5], ["Sb", "2d", 0.5, 0, 0.5]], "relaxed_in": "r²SCAN", "starting_structure": "a calculated one from the Alexandria database"}, "values": {"is_altermagnet": false, "largest_spin_moment_within_a_sphere_μB": 0.25}, "ground_state": {"method": "r²SCAN", "program": "dft", "energy_above_hull_meV_per_atom": 85, "magnetic_order": "antiferromagnetic"}, "notes_on_the_results": {"notes": ["In the calculated order, spins are opposed in half of the Y1–Y2 pairs at 3.57 Å and in none of the Y3–Y3 pairs at 3.58 Å. An element's sites are numbered as they come in the structure. The real crystal's pattern can be another.", "It isn't an altermagnet, since a translation takes one spin's atoms to the other's, which makes the two spins' bands the same at every k-point. None of the orders that were searched is one.", "The remaining notes are on the crystal's structure and ground state.", "DFT often gives a metal weak moments that the real one lacks, so this one's may not be real."]}}